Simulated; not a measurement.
{"formula": "LaRhO3", "space_group": "Pnma", "property": "relaxed structure and ground state", "method": {"name": "r²SCAN", "program": "ABINIT 10.8.3", "in_general": "The crystal is relaxed with density functional theory in ABINIT, a plane-wave PAW code, using r²SCAN, a meta-GGA functional, with spin. DFT starts from a learned potential's guess (PET-MAD or PET-OMat) where that lies near the starting structure, and from the starting structure too where the guess goes far. A few collinear magnetic orders are tried wherever a moment survives, and the relaxation keeps the starting symmetry unless such an order lowers it. All this is at 0 K, for perfectly ordered crystals, without zero-point energy, spin–orbit coupling, a Hubbard U or long-range dispersion forces. ABINIT's PAW files are the JTH set, which was made with PBE.", "caveats": ["With this program's PAW files, the formation energies of some oxides, nitrides and fluorides lay 0.04 to 0.07 eV per atom from another program's in tests."]}, "values": {"volume_Å3_per_atom": 12.61, "density_g_per_cm3": 7.63, "formation_energy_eV_per_atom": -2.368, "band_gap_eV": 0.81, "least_direct_gap_eV": 0.81, "magnetic_order": "none"}, "structure": {"cell": {"a": 5.766, "b": 7.918, "c": 5.524}, "sites": [["La", "4c", 0.0616, 0.25, 0.4841], ["Rh", "4a", 0, 0, 0], ["O", "4c", 0.4756, 0.25, 0.5959], ["O", "8d", 0.2013, 0.5492, 0.6958]], "relaxed_in": "r²SCAN", "starting_structure": "a measured one from the Crystallography Open Database", "before_relaxation": {"space_group": "Pnma", "cell": {"a": 5.7, "b": 7.897, "c": 5.524}, "sites": [["La", "4c", 0.057, 0.25, 0.486], ["Rh", "4a", 0, 0, 0], ["O", "4c", 0.4796, 0.25, 0.5918], ["O", "8d", 0.2022, 0.5475, 0.697]]}}, "measured": ["Measured at 294 K: a = 5.700 Å, b = 7.897 Å and c = 5.524 Å (Macquart et al., Crystal Growth & Design, 2006; COD 4511446). The relaxed volume is 1.4% larger. In the measured cell, the relaxed fractional coordinates put every atom within 0.04 Å of its measured place."], "notes_on_the_results": {"notes": ["Relaxed LaRhO₃: space group Pnma, 20 atoms in the primitive cell, 12.61 Å³ per atom, 7.63 g/cm³", "Neighbours: La has 8 O at 2.37 to 2.76 Å [1 more O at 3.24 Å]. Rh has 6 O (2 at 2.05, 2 at 2.07 and 2 at 2.08 Å) [RhO₆ octahedron]. O1 has 2 Rh at 2.05 Å (149° apart) and 2 La at 2.37 and 2.47 Å. O2 has 2 Rh at 2.07 and 2.08 Å (148° apart) and 3 La (1 at 2.41, 1 at 2.63 and 1 at 2.76 Å). The shortest La–Rh distance is 3.21 Å, La–La 3.87 Å and Rh–Rh 3.96 Å.", "Formation energy: −2.368 eV per atom, from double hcp La (space group P6_3/mmc), fcc Rh (space group Fm-3m) and O₂ molecules.", "Magnetism: no moments survive from a start with parallel spins.", "Band gap (r²SCAN): 0.81 eV, direct, at Γ."]}, "run_times": {"this_calculation": ["ABINIT, r²SCAN single point, 3 runs (20 atoms): from 6.2 min (90 k-points) to 8.8 min (128 k-points) on 16 vCPUs, summing to 21 min.", "The learned potential PET-OMat, finite-difference Hessian to precondition DFT's relaxation (20 atoms): 10 s on 4 vCPUs (AMD EPYC).", "ABINIT, r²SCAN relaxation (20 atoms, 36 k-points, 2 steps): 6.3 min on 16 vCPUs (AMD EPYC).", "ABINIT, r²SCAN single point with band energies (20 atoms, 90 k-points, bands at 121 k-points): 19 min on 16 vCPUs (Intel Xeon).", "Together these used 13 vCPU-hours."]}}